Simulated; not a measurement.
{"formula": "Ni8RhIr2", "space_group": "C2/m", "property": "magnetocrystalline anisotropy and orbital moments", "method": {"name": "r²SCAN with spin–orbit coupling, in the projected form, by second variation, summed by tetrahedra, without the spins' canting", "program": "dft", "known_error": "On 20 ferromagnetic metals in our tests, given their measured structures and orders, it had the measured easy direction for 16 and the anisotropy constant within a factor of two for 10, but another order can reverse its sign. r²SCAN has no unique form for spins that can tilt. On 60 random magnets with small cells, in the DFT code but with smearing, older PAW data and coarser k-meshes, the spin–orbit part in its multicollinear form, which we trust less, differed from the projected form's by a median of 21%, and had the other sign for 6."}, "notes": ["The anisotropy field is 2K/M, the magnetic hardness is √(K/μ₀M²), and the bound on the energy product is for a coercivity as large as that field.", "With so heavy an element, second variation can be a third off a self-consistent result.", "The anisotropy is for 0 K, and includes the dipolar energy. We haven't tested the orbital moments against measurements.", "An element's sites are numbered as they come in the structure.", "The remaining notes are on the crystal's structure and ground state.", "The magnetic orders were compared without spin–orbit coupling, which is strong on Rh, and can change which is lowest.", "r²SCAN can give a metal moments that are too large, or that the real one lacks, and can choose the wrong order."], "values": {"anisotropy_constant_MJ_per_m3": 5.53, "anisotropy_energy_meV_per_magnetic_atom": 0.4, "easy_axis": "[0.63 0 1]", "hard_axis": "[−0.23 0 1]", "direction_is_clear_of_the_k_point_error": true, "anisotropy_field_T": 18, "magnetic_hardness_parameter": 3.36, "bound_on_the_energy_product_kJ_per_m3": 123, "spin_magnetisation_T": 0.79, "orbital_moments_μB": {"spins along [0.63 0 1]": {"Ni1": 0.056, "Ni2": 0.049, "Ni3": 0.064, "Ni4": 0.051, "Rh": 0.056, "Ir": 0.098}, "spins along b": {"Ni1": 0.041, "Ni2": 0.047, "Ni3": 0.046, "Ni4": 0.054, "Rh": 0.058, "Ir": 0.102}}}, "structure": {"cell": {"a": 12.987, "b": 3.6, "c": 5.699, "beta": 105.22}, "sites": [["Ni", "4i", 0.0878, 0, 0.4536], ["Ni", "4i", 0.1817, 0, 0.9141], ["Ni", "4i", 0.3652, 0, 0.8187], ["Ni", "4i", 0.4543, 0, 0.2759], ["Rh", "2a", 0, 0, 0], ["Ir", "4i", 0.2752, 0, 0.3602]], "relaxed_in": "r²SCAN", "starting_structure": "a calculated one from the Alexandria database"}, "ground_state": {"method": "r²SCAN", "program": "dft", "energy_above_hull_meV_per_atom": 22, "magnetic_order": "ferromagnetic"}, "notes_on_the_results": {"notes": ["Spin–orbit coupling is added to the collinear state by second variation. In r²SCAN the spin moments within atomic spheres are Ni1 0.89, Ni2 0.83, Ni3 0.88, Ni4 0.91, Rh 0.90, Ir 0.65 μB. The magnetic atoms are taken to be those of Ni1, Ni2, Ni3, Ni4, Rh and Ir.", "The easiest direction is [0.63 0 1]. Spins along b cost 0.40 meV per magnetic atom more, and along [−0.23 0 1], the hardest, 0.56. The barrier between the first two is K = 5.53 MJ/m³, to within about 0.18 from the k-points and how they are summed.", "In meV per magnetic atom, the energy along b less that along [0.63 0 1] is made of +0.391 from spin–orbit coupling in second variation with smearing, +0.012 from removing the smearing and +0.000 from the dipolar fields between the atoms (without a sample's shape). Half the change in each element's spin–orbit energy is Ni +0.006, Rh −0.008, Ir +0.277. That splits what two elements cause together equally between them, and would add up to the first part if second order were exact.", "Orbital moments are means over a site's atoms, projected on orthogonalised (Löwdin) atomic orbitals, in second variation, and positive where parallel to the atom's spin.", "The dipolar part is summed over the spin density of the run without spin–orbit coupling. It leaves out each atom's field on itself, taking an atom to be all the points that lie nearest to it.", "In its projected form, r²SCAN sees the spin density only along the direction that is being tested, so a tilt of the spins away from that direction has no exchange field. Symmetry lets the spins cant when they lie along some of these directions. The projected form leaves out the energy of that canting, which can exceed the whole anisotropy, and reverse its sign.", "The finest k-mesh has 2,688 points. The directions' energies are summed on it by tetrahedra, which have no smearing but converge more slowly with the k-mesh. The density, the spin and orbital moments and the elements' shares have a Gaussian smearing of 0.1 eV. The PAW data and the cutoff, of 627 eV, are the defaults of the DFT code."]}, "run_times": {"this_property": ["r²SCAN single point (11 atoms, 336 k-points, spin-polarised): 49 s on 8 vCPUs (Intel Xeon).", "NumPy and SciPy, dipolar sum over the spin density: 5 s on 8 vCPUs (Intel Xeon).", "r²SCAN single point with force-theorem magnetic anisotropy, continued from the converged state (11 atoms, 336 k-points, 2,688-point k-mesh for the non-self-consistent bands, spin-polarised): 11 min on 8 vCPUs (Intel Xeon).", "Together these used 93 vCPU-minutes."]}}